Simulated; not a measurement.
{"material": "amorphous Al₆₉Si₃₁ oxide", "family": "silicate glasses and oxynitrides", "design": {"base": "Al", "second": "Si", "second_percent": 31, "third": null, "third_percent": 0, "fourth": null, "fourth_percent": 0, "nitrogen": 0}, "nominal_atomic_percent": {"Al": 25.99, "O": 62.34, "Si": 11.68}, "method": "One cell of this glass, which learned potentials quenched from the melt and DFT then relaxed. One cell's values scatter about the glass's. Springs kept the hot anions from pairing. So fast a quench leaves more disorder than a real glass has, and the composition may really crystallise or unmix. VASP then calculated the cells in r²SCAN+rVV10 at one k-point, without spin. A cell counts as relaxed if no force is over 0.15 eV/Å. A learned potential proposes how the ions follow a strain or a field, and directions in which it slides are pinned. That can leave one cell's modulus a fifth too high. The moduli are Voigt's averages, an upper bound. Neighbours are counted within 1.32 times the cation's usual distance to its three nearest anions, and their means are over the cations. The mean bond length averages each kind of bond's median. The formation energy is from the elements' crystals and molecules, whose runs had their own cutoff and k-meshes, with no correction. The electrons' responses are plain r²SCAN's. The spectrum is of independent electrons on a finer mesh, with the empty bands raised by HSE06's shift. Tauc's line is fitted where α is 30,000 to 200,000 per cm, and no gap is given where it ends well below the cells' lowest transitions. The index is at 633 nm, from ε∞ in a finite field, with that spectrum's dispersion.", "check_against_measurements": {"summary": "Against measurements on dense films and bulk glasses of oxides and oxynitrides, this method's mean error, and its root-mean-square error in a change, were: density 1% low and 5% (45 cases); Young's modulus 18% low and 21% (29 cases); index 1% high and 3% (34 cases); dielectric constant κ 3% low and 37% (76 cases); Tauc gap 13% low and 23% (31 cases, and 1 with no value). Over amorphous materials of all sorts, they were 1% high and 2% for 50 bond lengths, and 1% high and 13% for 53 coordination numbers. No formation energy or thermal conductivity was compared.", "properties": {"density": {"bar": "met", "least_change_taken_as_resolved": "12%"}, "Young's modulus": {"bar": "missed, with an error in a change of 21% (23% among films), against a bar of 11% and 64% for predicting no change", "least_change_taken_as_resolved": "26%"}, "refractive index": {"bar": "missed, with an error in a change of 4.1% among films, against a bar of 3.5% and 19% for predicting no change", "least_change_taken_as_resolved": "7%"}, "dielectric constant κ": {"bar": "missed, with an error in a change of 37% (45% among films), against a bar of 15% and 90% for predicting no change", "least_change_taken_as_resolved": "57%"}, "Tauc gap": {"bar": "missed, with an error in a change of 23%, against a bar of 9% and 39% for predicting no change", "least_change_taken_as_resolved": "26%"}, "mean bond length": {"bar": "missed, with an error in a change of 2.7% among films, against a bar of 2% and 22% for predicting no change", "least_change_taken_as_resolved": "4%"}, "mean coordination number": {"bar": "missed, with an error in a change of 13% (15% among films), against a bar of 10% and 69% for predicting no change", "least_change_taken_as_resolved": "17%"}}}, "atoms_in_the_cell": {"Al": 26, "O": 61, "Si": 11}, "density_g_per_cm3": 2.934, "mean_coordination": 4.541, "mean_bond_length_angstrom": 1.765, "formation_energy_ev_per_atom": -3.106, "static_dielectric_constant": 8.753, "refractive_index": 1.623, "tauc_gap_ev": 5.967, "electronic_dielectric_constant": 2.6, "hse06_gap_between_levels_at_gamma_ev": 5.605, "failures": ["It gave no elastic constants. They came out unstable, which this method's noise can cause."], "structure_from_the_learned_potential": {"cubic_cell_side_angstrom": 10.44, "positions_angstrom": {"Al": [[2.569, 4.788, 6.072], [6.015, 9.123, 5.669], [4.84, 4.148, 2.664], [0.534, 10.059, 6.972], [6.592, 4.169, 10.368], [9.814, 8.806, 2.12], [0.622, 1.178, 2.608], [4.857, 5.386, 7.945], [4.65, 9.253, 3.294], [5.23, 1.559, 1.711], [1.044, 6.252, 3.557], [3.812, 2.343, 7.265], [3.924, 8.677, 8.133], [8.363, 9.042, 10.155], [8.786, 2.281, 9.491], [3.142, 10.069, 5.986], [3.301, 0.688, 9.363], [8.265, 2.659, 4.936], [6.693, 1.424, 7.841], [3.023, 1.825, 4.054], [10.345, 4.784, 6.321], [8.015, 2.531, 1.976], [0.916, 2.797, 8.431], [1.534, 8.922, 3.912], [4.039, 6.319, 10.322], [7.505, 6.331, 6.159]], "O": [[6.947, 1.077, 2.229], [1.227, 4.256, 7.348], [8.372, 9.333, 2.934], [4.535, 2.334, 3.227], [6.501, 5.342, 7.227], [3.492, 6.362, 6.066], [5.015, 7.758, 4.216], [9.573, 1.904, 2.377], [0.032, 1.679, 9.58], [4.441, 9.606, 9.59], [4.217, 7.003, 8.572], [7.696, 5.953, 4.539], [7.92, 0.878, 8.953], [4.665, 7.609, 0.903], [9.094, 7.692, 0.769], [1.112, 5.203, 2.216], [0.248, 9.641, 8.614], [4.503, 8.99, 6.472], [9.698, 10.005, 0.499], [2.566, 2.136, 8.496], [2.549, 7.319, 3.75], [6.783, 9.216, 0.35], [1.127, 1.235, 4.338], [4.029, 5.087, 4.01], [8.75, 5.562, 2.17], [3.889, 1.804, 0.399], [7.406, 2.876, 6.466], [7.305, 8.046, 6.202], [1.526, 9.33, 5.676], [6.853, 10.303, 6.828], [6.107, 5.378, 2.473], [7.566, 5.672, 10.222], [5.99, 3.156, 1.326], [3.589, 1.343, 5.774], [6.089, 9.974, 4.12], [3.956, 4.092, 7.072], [5.032, 4.963, 9.698], [0.974, 5.601, 5.209], [8.153, 1.016, 4.572], [2.324, 6.19, 0.008], [9.93, 3.273, 5.33], [1.938, 0.156, 10.431], [9.401, 9.664, 6.351], [7.726, 3.569, 3.5], [10.23, 5.464, 10.396], [0.151, 7.731, 3.366], [8.805, 5.358, 6.88], [8.255, 3.2, 0.409], [3.226, 9.991, 4.012], [2.746, 10.0, 7.81], [0.805, 9.875, 2.567], [1.599, 3.596, 0.07], [8.187, 8.494, 8.534], [6.878, 3.331, 8.755], [0.666, 1.517, 6.872], [4.986, 1.432, 8.151], [2.164, 3.245, 5.126], [4.787, 10.084, 1.732], [2.126, 2.108, 2.297], [3.572, 4.227, 1.473], [9.299, 3.415, 8.196]], "Si": [[8.114, 9.253, 7.153], [1.25, 5.179, 0.615], [7.809, 4.074, 7.6], [0.441, 0.092, 9.911], [3.864, 6.614, 4.5], [7.526, 5.221, 3.155], [2.799, 2.91, 1.003], [5.231, 9.049, 0.483], [8.87, 6.058, 0.614], [0.834, 2.32, 5.472], [7.52, 0.107, 3.433]]}}, "structure_relaxed_by_dft": {"cubic_cell_side_angstrom": 10.398, "positions_angstrom": {"Al": [[2.608, 4.752, 5.961], [5.997, 9.109, 5.647], [4.792, 4.142, 2.708], [0.624, 9.975, 7.003], [6.537, 4.136, 10.298], [9.756, 8.769, 2.088], [0.616, 1.178, 2.597], [4.817, 5.381, 7.886], [4.626, 9.218, 3.262], [5.221, 1.576, 1.71], [1.034, 6.226, 3.517], [3.807, 2.328, 7.229], [3.867, 8.637, 8.091], [8.328, 9.057, 10.073], [8.77, 2.235, 9.482], [3.129, 10.014, 5.929], [3.33, 0.717, 9.329], [8.241, 2.641, 4.92], [6.662, 1.418, 7.846], [3.013, 1.781, 4.037], [10.33, 4.782, 6.291], [7.981, 2.553, 1.97], [0.918, 2.785, 8.398], [1.508, 8.887, 3.875], [4.006, 6.279, 10.282], [7.516, 6.32, 6.171]], "O": [[6.927, 1.089, 2.203], [1.25, 4.217, 7.293], [8.31, 9.27, 2.909], [4.515, 2.333, 3.225], [6.485, 5.323, 7.206], [3.484, 6.371, 6.082], [4.999, 7.733, 4.207], [9.541, 1.928, 2.355], [0.052, 1.647, 9.544], [4.398, 9.563, 9.536], [4.198, 6.982, 8.55], [7.802, 5.906, 4.567], [7.878, 0.83, 8.974], [4.625, 7.575, 0.914], [9.035, 7.677, 0.73], [1.075, 5.175, 2.181], [0.249, 9.533, 8.635], [4.493, 8.972, 6.458], [9.655, 9.982, 0.523], [2.57, 2.131, 8.463], [2.539, 7.301, 3.714], [6.748, 9.179, 0.325], [1.108, 1.206, 4.322], [3.913, 5.044, 4.068], [8.657, 5.542, 2.126], [3.902, 1.833, 0.397], [7.381, 2.86, 6.438], [7.303, 8.036, 6.136], [1.528, 9.247, 5.634], [6.847, 10.288, 6.797], [6.027, 5.398, 2.63], [7.487, 5.648, 10.142], [5.974, 3.199, 1.355], [3.588, 1.321, 5.754], [6.051, 9.956, 4.096], [3.974, 4.062, 6.997], [4.982, 4.919, 9.636], [1.0, 5.574, 5.161], [8.147, 0.999, 4.546], [2.286, 6.184, 10.374], [9.892, 3.26, 5.322], [1.971, 0.162, 0.002], [9.424, 9.642, 6.358], [7.692, 3.553, 3.498], [10.149, 5.447, 10.317], [0.134, 7.694, 3.333], [8.802, 5.341, 6.912], [8.212, 3.197, 0.394], [3.21, 9.979, 3.973], [2.666, 9.942, 7.746], [0.793, 9.836, 2.536], [1.59, 3.591, 0.044], [8.14, 8.429, 8.477], [6.833, 3.269, 8.709], [0.68, 1.491, 6.865], [4.945, 1.388, 8.147], [2.161, 3.201, 5.08], [4.771, 10.06, 1.711], [2.116, 2.099, 2.279], [3.55, 4.247, 1.484], [9.27, 3.368, 8.187]], "Si": [[8.109, 9.225, 7.108], [1.21, 5.169, 0.578], [7.792, 4.046, 7.584], [0.466, 0.07, 9.901], [3.836, 6.61, 4.504], [7.497, 5.208, 3.186], [2.787, 2.921, 0.998], [5.199, 9.011, 0.468], [8.79, 6.051, 0.576], [0.831, 2.292, 5.463], [7.487, 0.107, 3.408]]}}, "run_times": ["melt and quench on the learned potential PET-MAD-S 1.6, 6 runs (98 to 101 atoms): 2,888 to 3,543 s each on 4 vCPUs (Intel Xeon).", "r²SCAN+rVV10 relaxation in VASP, 6 runs (98 to 101 atoms): 196 to 472 s each on 16 vCPUs (AMD EPYC, Intel Xeon).", "r²SCAN response to a field in VASP, 4 runs (98 to 101 atoms): 432 to 685 s each on 16 vCPUs (AMD EPYC, Intel Xeon).", "r²SCAN+rVV10 force constants in VASP, 4 runs (98 to 101 atoms): 333 to 536 s each on 16 vCPUs (AMD EPYC, Intel Xeon).", "r²SCAN+rVV10 elastic constants in VASP, 5 runs (98 to 101 atoms): 475 to 720 s each on 16 vCPUs (AMD EPYC, Intel Xeon).", "HSE06 levels in VASP, 4 runs (98 to 101 atoms): 95 to 150 s each on 16 vCPUs (AMD EPYC, Intel Xeon).", "r²SCAN optical spectrum in VASP, 4 runs (98 to 101 atoms): 277 to 398 s each on 16 vCPUs (Intel Xeon).", "r²SCAN response to a field in VASP (again, by damped steps, as the Born charges had missed their sum rule) (101 atoms): 939 s on 16 vCPUs (Intel Xeon).", "r²SCAN+rVV10 elastic constants in VASP, with no result: 821 s on 16 vCPUs (AMD EPYC)."]}